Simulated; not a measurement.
{"formula": "Ni3Sn4", "space_group": "C2/m", "property": "dilute substitutional solute", "of": {"solute": "W"}, "method": {"name": "r²SCAN supercell, relaxed in a fixed cell and corrected for its strain", "program": "dft", "known_error": "In pure non-magnetic metals, plain r²SCAN missed 22 measured heats of solution by 0.13 eV on average and up to 0.5, 32 changes of volume by 0.6 Å³ and up to 3.8, with transition metals' the worst, and 18 bindings with a vacancy by 0.07 eV and up to 0.2, and all three heats at saturation were 0.3 to 0.7 eV too high; no compound was checked."}, "notes": ["One atom of W took the place of one of Ni or Sn in a supercell of 56 atoms that repeats every 9.6 Å, and the atoms were relaxed in the fixed cell. Each of four unlike sites was calculated.", "No site between the atoms was calculated. Each relaxation kept its starting symmetry, so a lower form with less would have been missed. Zero-point motion and the entropy of vibrations are left out.", "An element's sites are numbered in the order in which the structure lists them.", "The values leave out spin–orbit coupling.", "The remaining notes are on the crystal's structure and ground state.", "r²SCAN puts grey tin, the reference for Sn, about 0.1 eV per atom too far below white tin, the metal (against the real difference in Mehl et al., arXiv:2010.07168). So a metal's formation energy can be about 0.1 eV too high for each Sn atom, as our fit to measured intermetallics also finds, with a wide scatter. That changes its energy above the hull only where elemental Sn is a competing phase."], "structure": {"cell": {"a": 12.181, "b": 4.06, "c": 5.2, "beta": 105.09}, "sites": [["Ni", "2a", 0, 0, 0], ["Ni", "4i", 0.2154, 0, 0.3362], ["Sn", "4i", 0.1722, 0, 0.8126], ["Sn", "4i", 0.4274, 0, 0.6864]], "relaxed_in": "r²SCAN", "starting_structure": "a measured one from the Crystallography Open Database"}, "values": {"replaces": "Ni", "site": ["Ni", "4i", 0.2154, 0, 0.3362], "heat_of_solution_from_its_element_eV": 1.96, "chemical_potential_of_the_replaced_atom_for_that_heat_from_its_element_eV": -0.42, "heat_of_solution_at_saturation_eV": 1.96, "change_of_volume_Å3_per_solute_atom": 12.4}, "ground_state": {"method": "r²SCAN", "program": "dft", "energy_above_hull_meV_per_atom": 7, "magnetic_order": "none"}, "notes_on_the_results": {"notes": ["Its heat of solution on Ni2 is 1.96 eV, counted from bcc W (space group Im-3m). That is for the growth of the host that favours the solute most, with a chemical potential, counted from the element at 0 K, of −0.42 eV for Ni, in equilibrium with elemental Sn. It would be 2.29 eV on Sn2, 2.54 eV on Sn1 and 2.71 eV on Ni1, in the growth that favours each. None of the compounds of W that were calculated would form first in that growth, so the heat at saturation is the same. The higher that is, the less dissolves.", "Relaxing moves the nearest atoms: 7 Sn by 0.05 to 0.17 Å outwards; 3 Ni by 0.01 to 0.11 Å inwards. By the cell's stress and the host's bulk modulus, each atom of W would swell the crystal by 12.4 Å³, or 70% of a mean atom's volume. For the fixed cell's strain, 0.04 eV has been taken off its energy there. For so large a misfit, larger cells changed the heats by up to 0.2 eV in our tests. The W has next to no moment."]}, "run_times": {"this_property": ["Choice of a supercell: 3 s on 16 vCPUs (AMD EPYC).", "r²SCAN single point, 11 runs: from 24 s (7 atoms, 1,440 k-points) to 8.2 min (56 atoms, 180 k-points, spin-polarised) on 16 vCPUs (AMD EPYC), summing to 29 min.", "r²SCAN relaxation in a fixed cell, 9 runs (56 atoms, 18 k-points): from 36 s (4 steps) to 96 s (spin-polarised, 5 steps) on 16 vCPUs (AMD EPYC), summing to 11 min.", "Together these used 11 vCPU-hours.", "Its runs, timed or not, include those on the perfect crystal, but not any shared ones behind its elements' energies and its competing phases."]}}